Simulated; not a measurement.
{"formula": "RuIr3O8", "space_group": "Immm", "property": "electron–phonon coupling and superconductivity", "method": {"name": "An attempt at harmonic phonons and their coupling to the electrons by linear response in r²SCAN, without spin–orbit coupling, and then at the isotropic Eliashberg equations, with an assumed μ* of 0.13, the conventional value (arXiv:cond-mat/9604124), which we take at the phonons' root mean square energy", "program": "dft", "known_error": "In our tests on 39 superconductors it gave 0.3 to 5.5 times the measured transition temperature, and typically 1.3 times, on 20 its λ was typically 1.5 times the value inferred from experiment, and a few metals that hardly superconduct, or don't, got transitions of up to 12 K."}, "notes": ["Spin–orbit coupling is left out, which may matter with Ir.", "The remaining notes are on the crystal's structure and ground state.", "Without a U, r²SCAN can turn an insulating oxide or halide with moments into a metal.", "The magnetic orders were compared without spin–orbit coupling, which is strong on Ru, and can change which is lowest.", "r²SCAN can give a metal moments that are too large, or that the real one lacks, and can choose the wrong order."], "caution": "Some of these results are doubtful; see the notes after them.", "structure": {"cell": {"a": 6.301, "b": 6.342, "c": 6.346}, "sites": [["Ru", "2a", 0, 0, 0], ["Ir", "2b", 0, 0.5, 0.5], ["Ir", "4f", 0.2509, 0.5, 0], ["O", "4i", 0, 0, 0.3077], ["O", "4j", 0.5, 0, 0.3081], ["O", "8n", 0.2493, 0.1918, 0]], "relaxed_in": "r²SCAN", "starting_structure": "an ordered model of a disordered alloy, made by putting other elements into a structure from the Materials Project or the Crystallography Open Database and relaxing it with the learned potential PET-OMat"}, "values": {"electron_phonon_coupling_lambda": null, "superconducting_temperature_K": null}, "ground_state": {"method": "r²SCAN", "program": "dft", "energy_above_hull_meV_per_atom": 0, "magnetic_order": "ferromagnetic"}, "notes_on_the_results": {"notes": ["No value is given. The ground state has moments, which a run in PBEsol didn't keep, and this calculation is of the crystal without them.", "The run's numbers follow all the same. They may be far off.", "The DFT code relaxed the crystal again in r²SCAN, where its volume is 0.1% smaller. Linear response gave its harmonic phonons and their coupling to the electrons, on a mesh that stands for a supercell 13 Å wide. The electrons' smearing of 0.4 eV, with which the phonons were calculated, can hide a weak charge-density wave.", "Coupling: λ = 0.21, with 0.53 states per eV per atom at r²SCAN's Fermi level. The density of states is averaged over much less than 0.1 eV, and a mean over that range differs from it. The phonons that couple have a logarithmic mean of 48.9 meV and a root mean square of 62.7 meV, so λ⟨ω²⟩ = 843 meV². That product goes inversely as the mass of the atoms that move, so it weighs light atoms most, and compares the strength of scattering only between crystals of like masses. The highest phonon is 94.8 meV.", "Phonons under 66.7 meV give half of λ. By wavevector, the 42% of the zone that couples most strongly gives half. The three lowest of the 36 branches give 8%. By the atoms that move, Ru gives 0.02, Ir gives 0.05 and O gives 0.15.", "Transition: the isotropic Eliashberg equations give none down to 0.1 K with an assumed repulsion of μ* = 0.13, or even 0.10.", "The coupling makes the electrons 1 + λ = 1.21 times as heavy, and with that their heat capacity over the temperature is γ = 18.27 mJ/(mol K²) per formula unit. The bands alone give a plasma energy of E = 3.4 eV and a Fermi speed of v = 0.30 × 10⁶ m/s, in the mean over directions. With no isotropic transition, no gap, penetration depth or coherence length is given.", "With an eighth of the points on the mesh for the Fermi surface, λ comes out within 1%. The full mesh's density of states is within 3% of the converged one. The phonons' own mesh wasn't refined. The phonons were calculated directly at only some of the wavevectors that would double the primitive cell, so an instability there could be missed. They are only interpolated at q = (0, 0.5, 0.5) and q = (0.5, 0, 0.5) in the reciprocal axes of the cell that is given."]}, "run_times": {"this_property": ["r²SCAN single point, 2 runs (12 atoms): 6 s (72 k-points) and 14 s (9×9×9 k-mesh) on 4 vCPUs (AMD EPYC).", "r²SCAN relaxation (12 atoms, 288 k-points, 5 steps): 7 s on 16 vCPUs (AMD EPYC).", "r²SCAN DFPT electron–phonon coupling with its ground state, Boltzmann resistivity and Eliashberg equations (12 atoms, 432 k-points, 16-point q-mesh, 8,192-point fine k- and q-mesh): 2.2 h on 60 vCPUs (AMD EPYC).", "Together these used 135 vCPU-hours."]}}